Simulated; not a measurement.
{"formula": "La2CuGaSe5", "space_group": "Cmc2_1", "property": "band gap", "method": {"name": "HSE06, without phonons or spin–orbit coupling, but for the values that name the coupling", "program": "dft", "known_error": "In our tests on 80 compounds of Cu or Ag, HSE06 missed the measured gap by 0.35 eV on average, and was usually too narrow."}, "values": {"band_gap_eV": 1.4, "gap_type": "direct", "valence_top_at": "Γ", "conduction_bottom_at": "Γ", "least_direct_gap_eV": 1.4, "band_gap_with_spin_orbit_eV": 1.34}, "structure": {"cell": {"a": 4.085, "b": 17.989, "c": 11.919}, "sites": [["La", "4a", 0, 0.1174, 0], ["La", "4a", 0, 0.1323, 0.3838], ["Cu", "4a", 0, 0.2457, 0.6018], ["Ga", "4a", 0, 0.4259, 0.2312], ["Se", "4a", 0, 0.0434, 0.6251], ["Se", "4a", 0, 0.2933, 0.0264], ["Se", "4a", 0, 0.3136, 0.3373], ["Se", "4a", 0, 0.3614, 0.6894], ["Se", "4a", 0, 0.4992, 0.903]], "relaxed_in": "r²SCAN+rVV10", "starting_structure": "a calculated one from the Alexandria database"}, "ground_state": {"method": "r²SCAN+rVV10", "program": "dft", "energy_above_hull_meV_per_atom": 43, "band_gap_eV": 0.88, "magnetic_order": "none"}, "notes_on_the_results": {"notes": ["The gap with spin–orbit coupling is HSE06's, less the 0.06 eV that the coupling takes from the gap in r²SCAN on this structure."]}, "run_times": {"this_property": ["HSE06 single point with band energies (18 atoms, 60 k-points, bands at 2 k-points): 54 s on 32 vCPUs (AMD EPYC).", "r²SCAN single point, 2 runs (18 atoms): 20 s (24 k-points) and 55 s (120 k-points) on 4 vCPUs (AMD EPYC).", "r²SCAN single point with band energies (18 atoms, 81 k-points, bands at 86 k-points): 35 s on 16 vCPUs (AMD EPYC).", "r²SCAN single point with band energies (18 atoms, 81 k-points, bands at 4 k-points): 49 s on 4 vCPUs (AMD EPYC).", "r²SCAN+SOC single point with band energies (18 atoms, 40 k-points, with a search for the band edges over many further k-points): 2.3 min on 16 vCPUs (AMD EPYC).", "Together these used 83 vCPU-minutes.", "Of these, the runs added for a study of the band edges with spin–orbit coupling (methods run: r²SCAN, r²SCAN+SOC) used 55 vCPU-minutes.", "A calculation may also rest on runs that weren't added for it."]}}